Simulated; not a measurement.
{"formula": "Ba2Nb15O32", "space_group": "R-3", "property": "magnetic ground state among collinear orders", "method": {"name": "r²SCAN", "program": "dft", "known_error": "On oxides and halides that come out as metals without a U in our tests, it told rightly whether a magnet has a net moment or is an antiferromagnet in 25 of 44, and gave moments to 32 of 38 that have no magnetic order."}, "notes": ["The moments are spins alone, and a site's is that within a sphere whose radius is about 0.4 of its atom's shortest bond.", "A label such as Nb1 counts that element's sites, in the structure's order.", "The polarisation is averaged over about 0.1 eV.", "Without a U, r²SCAN can turn an insulating oxide or halide with moments into a metal.", "r²SCAN can give a metal moments that are too large, or that the real one lacks, and can choose the wrong order."], "caution": "Some of these results are doubtful; see the notes after them.", "structure": {"cell": {"a": 7.805, "c": 35.598}, "sites": [["Ba", "6c", 0, 0, 0.3617], ["Nb", "3a", 0, 0, 0], ["Nb", "6c", 0, 0, 0.1393], ["Nb", "18f", 0.0234, 0.2167, 0.533], ["Nb", "18f", 0.0685, 0.4786, 0.4004], ["O", "6c", 0, 0, 0.238], ["O", "18f", 0.014, 0.2175, 0.0321], ["O", "18f", 0.0311, 0.2329, 0.4316], ["O", "18f", 0.0577, 0.2343, 0.2934], ["O", "18f", 0.0622, 0.2353, 0.8959], ["O", "18f", 0.0703, 0.2396, 0.1668]], "relaxed_in": "r²SCAN", "starting_structure": "a calculated one from the Materials Project"}, "values": {"magnetic_order": "ferromagnetic", "kind_of_order_is_decided_in_this_method": true, "net_moment_μB_per_formula_unit": 0.95, "magnetisation_T": 0.018, "site_moments_μB": {"Nb1": 0.17, "Nb2": 0.05, "Nb4": 0.03}, "spin_polarisation_at_fermi_level_percent": 64, "list_of_orders": [{"order": "parallel spins", "energy_meV_per_magnetic_atom": 0}, {"order": "spins opposed in none of the Nb1–Nb1 pairs at 7.80 Å and all at 12.69 Å", "energy_meV_per_magnetic_atom": 5.5}, {"order": "spins opposed in 2/3 of the Nb1–Nb1 pairs at 7.80 Å and 1/3 at 12.69 Å", "energy_meV_per_magnetic_atom": 8.7}, {"order": "no moments", "energy_meV_per_magnetic_atom": 41}]}, "ground_state": {"method": "r²SCAN", "program": "dft", "energy_above_hull_meV_per_atom": 0}, "notes_on_the_results": {"notes": ["By their coarse meshes of k-points, the list's energies can be several meV off.", "This is the lowest state found from 16 collinear starts. The list's distances and energies, per magnetic atom, are from rougher runs with fewer k-points, on the structure relaxed from parallel spins. With the full k-points, and relaxed only where that promised a gain, the best other state lies 6.5 meV per magnetic atom higher. Most of the moment lies outside the spheres of the atoms that count as magnetic, so these energies aren't couplings between those atoms' spins. The atoms that count as magnetic here are 7% of the Nb.", "The ground state's Fermi level lies less than 0.1 eV above a gap of about 1.1 eV, with 1 electron between them for every 49 atoms. The minority spin has a gap of 1.23 eV, with the Fermi level within 0.05 eV of its upper edge."]}}